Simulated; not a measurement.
{"material": "amorphous SiO₂/largely crystalline HfO₂ with an oxide layer of 75% Nb and 25% Ca", "family": "dipole layers between amorphous silica and largely crystalline hafnia", "design": {"dopant": "Ca", "codopant": "Nb", "share": 75}, "added_cations_1e14_per_cm2": {"Ca": 1.81, "Nb": 5.44}, "method": "Learned potentials made this structure. NEP89 quenched the two films, and PET-MAD relaxed them, and then, with every mass set to 25 u, melted the middle of the stack at 5000 K, held it at 3200 K for 4.5 ps, cooled it to 1400 K in 9 ps and then to 100 K, and relaxed it. r²SCAN at 500 eV (PAW, Γ point, dipole correction) then relaxed it for up to 12 steps, towards 0.12 eV/Å. Atoms tagged 0 stayed where the potentials put them, and those tagged 2 moved as one body. The undoped stacks' and crystalline oxides' values were calculated beforehand in the DFT code, with the same PAW files. A threshold shift is the vacuum step of a blank, which is the same stack with a layer of HfO₂, less this stack's.", "check_against_measurements": "This method missed its check: for six elements, differences between mean shifts were 0.32 V off, where 0.25 was allowed and predicting no change gives 0.44. That supports a large change's direction, and not its size. The other quantities are unchecked. No measured shift was compared for Ca. No measured shift was compared for Nb.", "limits": "There is no silicon channel, gate metal or fixed charge, and the layer was put at the interface by hand. The potentials have no explicit long-range electrostatics. PET-MAD's energies favour large dipoles more than r²SCAN's do, so it probably exaggerates differences between layers. The slab's free faces can set its gap. The melt's height is fixed by an assumed volume for each oxide, which the added thickness mostly repeats.", "note": "This is one small glass. Its step scatters from glass to glass by 0.6 to 1.2 V, depending on the layer, so only the mean of many is a prediction. A state's shares are as the DFT code divides it among the atoms, and another division would give other shares.", "zero_of_the_shifts": "The blank only adds HfO₂ to HfO₂, which should shift nothing, yet its vacuum step lies 0.26 ± 0.05 V from that of the stack with no layer, for an unknown cause. So the zero of these shifts is unsure by about that much, and those from the blank were mostly more negative than the measured ones.", "threshold_shift_of_all_cells_V": {"mean": -0.289, "standard_error": 0.073, "cells": 126, "mean_from_the_stack_with_no_layer": -0.029}, "r2SCAN": {"vacuum_step_hafnia_less_silica_eV": 0.465, "slab_gap_eV": 3.525, "highest_filled_state_shares": {"O": 0.95, "Si": 0.0, "Hf": 0.04, "Ca": 0.0, "Nb": 0.0}, "lowest_empty_state_shares": {"O": 0.32, "Si": 0.02, "Hf": 0.01, "Ca": 0.0, "Nb": 0.65}, "threshold_shift_V": -2.024, "largest_force_left_eV_per_angstrom": 0.084, "dopants": {"Ca": {"effective_coordination_number": 3.97, "oxygen_bond_angstrom": 2.331, "share_of_its_oxygens_on_Si": 0.67, "share_of_its_oxygens_on_Hf": 0.22}, "Nb": {"effective_coordination_number": 5.14, "oxygen_bond_angstrom": 1.935, "share_of_its_oxygens_on_Si": 0.22, "share_of_its_oxygens_on_Hf": 0.74}}, "Si_O_Si_bridges": 42, "oxygens_on_one_Si": 12, "O_O_bonds": 0}, "structure_from_the_learned_potentials": {"cell_angstrom": [10.5, 10.5, 30.0], "elements": "O O Si O O O O Si Si O O Si O O O Si O O Si Si Si O O Si O O O Si O O Si Si O O O O O Si Si O O O Si Si O O Si O O Si O O O O O O O O O Si O Si Si O O O O Si Si O O Si O Hf O Hf O Hf Hf O O Hf Hf O O O O Hf O O O O O O O Hf O Hf O Hf O Hf O O Hf O O Hf O O O Hf O Hf O O O O O Hf O O O Hf O O O O Hf Hf O Hf Hf Hf O O O Hf O O O O O Hf O O O Ca O O O O O O O O Ca O Nb O Nb Nb Nb O Nb O O Nb O", "tags": "0111010001010011100100100000110011000100101011101110101000011010111101111122111211212222112221121111121221112222222211111211121212211212222112221111111111111111111111111", "positions_angstrom": [[2.293, 9.936, 7.432], [7.794, 0.713, 10.304], [4.76, 7.772, 17.118], [7.659, 6.459, 15.588], [10.026, 10.475, 7.637], [4.7, 7.059, 10.612], [7.614, 9.796, 6.328], [3.198, 8.731, 6.838], [0.568, 2.601, 8.905], [4.178, 1.989, 12.894], [9.346, 1.275, 5.54], [3.885, 1.41, 11.468], [1.461, 1.271, 8.913], [9.196, 4.045, 5.672], [8.889, 4.053, 14.395], [6.091, 6.383, 10.008], [8.521, 8.924, 11.922], [6.15, 9.936, 8.484], [1.002, 10.329, 8.332], [9.813, 3.305, 13.296], [3.392, 6.002, 7.714], [3.493, 7.612, 7.991], [0.352, 2.399, 14.154], [0.441, 7.893, 6.038], [5.853, 1.203, 6.522], [0.282, 7.858, 7.679], [1.754, 5.787, 7.781], [6.083, 5.442, 6.98], [5.865, 5.038, 10.943], [5.111, 0.437, 10.842], [0.398, 6.431, 8.49], [9.341, 2.633, 6.461], [7.38, 7.275, 10.423], [3.697, 2.542, 10.284], [2.081, 8.043, 5.766], [0.166, 2.857, 7.363], [4.703, 9.292, 6.356], [3.068, 3.957, 9.905], [6.062, 10.117, 6.868], [10.09, 9.16, 5.456], [3.12, 4.951, 11.184], [6.029, 2.026, 8.983], [0.927, 8.036, 13.353], [9.2, 10.286, 6.232], [0.889, 9.444, 9.683], [1.508, 3.755, 9.498], [1.126, 10.236, 11.152], [9.614, 5.577, 7.894], [10.251, 0.584, 11.179], [4.476, 5.73, 11.604], [9.67, 2.565, 9.739], [6.267, 6.156, 8.423], [6.836, 7.144, 13.118], [4.55, 5.86, 6.513], [2.513, 0.471, 11.379], [10.116, 6.56, 5.526], [7.469, 5.895, 6.206], [5.995, 3.833, 6.983], [8.076, 2.392, 7.441], [6.224, 0.618, 9.719], [0.978, 7.304, 16.086], [9.087, 5.544, 6.317], [9.064, 1.638, 10.932], [3.85, 4.76, 8.684], [0.857, 9.047, 12.133], [1.132, 6.582, 12.67], [0.097, 4.26, 12.17], [0.064, 5.816, 11.716], [6.465, 2.39, 7.466], [8.797, 2.424, 12.294], [0.324, 6.345, 10.108], [7.96, 7.467, 12.021], [1.29, 4.455, 15.757], [9.889, 8.588, 19.209], [4.665, 0.486, 22.534], [8.157, 1.748, 24.113], [2.756, 5.166, 17.953], [2.849, 8.626, 19.285], [1.17, 5.947, 20.391], [6.403, 2.899, 24.542], [4.881, 2.019, 18.686], [6.542, 8.638, 19.196], [9.904, 4.334, 23.011], [0.424, 4.881, 18.766], [4.665, 5.736, 22.529], [9.91, 0.458, 24.487], [1.154, 0.492, 22.53], [4.659, 6.996, 24.11], [9.489, 8.762, 17.076], [9.946, 7.083, 20.666], [9.913, 8.149, 24.54], [8.161, 8.464, 22.727], [4.662, 8.463, 22.722], [6.421, 1.898, 20.588], [8.136, 4.611, 18.824], [4.658, 1.748, 24.113], [2.962, 1.87, 20.313], [4.623, 5.876, 20.371], [4.898, 4.46, 18.934], [8.182, 0.73, 20.469], [1.046, 2.359, 18.71], [1.155, 1.749, 24.112], [4.568, 7.185, 18.643], [1.154, 3.216, 22.72], [1.157, 6.999, 24.107], [6.467, 9.889, 20.91], [6.203, 4.376, 14.871], [3.164, 3.217, 18.647], [6.414, 0.458, 24.485], [4.657, 3.21, 22.718], [2.907, 5.706, 24.472], [9.91, 9.586, 23.014], [8.153, 5.742, 22.53], [2.906, 4.329, 23.008], [8.155, 3.215, 22.722], [1.149, 5.739, 22.527], [1.157, 7.357, 18.791], [2.851, 4.588, 20.753], [6.47, 4.551, 20.83], [8.163, 4.381, 16.218], [6.115, 8.595, 17.19], [2.908, 8.146, 24.538], [8.229, 2.175, 18.997], [4.696, 0.745, 20.401], [9.84, 4.488, 20.857], [6.408, 5.706, 24.486], [8.166, 9.899, 19.002], [6.408, 8.148, 24.544], [0.899, 2.462, 16.1], [6.413, 9.582, 23.016], [8.165, 0.491, 22.532], [1.223, 0.803, 20.377], [8.138, 5.966, 20.384], [6.406, 4.333, 23.013], [9.922, 9.857, 20.868], [9.905, 2.9, 24.54], [2.908, 0.457, 24.48], [8.159, 6.996, 24.114], [2.906, 2.898, 24.538], [3.874, 0.224, 15.236], [2.867, 2.602, 16.739], [1.16, 8.466, 22.716], [9.904, 5.708, 24.482], [2.911, 9.582, 23.013], [6.714, 3.299, 17.159], [9.988, 1.897, 20.635], [4.636, 9.722, 19.14], [8.87, 9.124, 9.876], [9.676, 3.109, 17.013], [2.848, 9.896, 20.922], [1.162, 0.386, 16.033], [2.933, 7.134, 20.638], [2.216, 8.578, 14.169], [1.195, 9.886, 18.947], [10.01, 8.091, 14.162], [3.312, 8.623, 17.096], [4.543, 2.429, 15.015], [9.071, 6.283, 12.068], [2.511, 9.712, 15.658], [4.527, 5.896, 13.19], [5.952, 6.124, 14.515], [1.205, 5.708, 17.079], [6.442, 3.256, 19.063], [4.747, 6.782, 15.843], [9.827, 3.269, 19.188], [6.318, 7.082, 20.564], [9.646, 5.771, 16.801], [9.462, 7.457, 15.879], [8.189, 7.391, 18.933]]}, "structure_after_r2SCAN": {"cell_angstrom": [10.5, 10.5, 30.0], "elements": "O O Si O O O O Si Si O O Si O O O Si O O Si Si Si O O Si O O O Si O O Si Si O O O O O Si Si O O O Si Si O O Si O O Si O O O O O O O O O Si O Si Si O O O O Si Si O O Si O Hf O Hf O Hf Hf O O Hf Hf O O O O Hf O O O O O O O Hf O Hf O Hf O Hf O O Hf O O Hf O O O Hf O Hf O O O O O Hf O O O Hf O O O O Hf Hf O Hf Hf Hf O O O Hf O O O O O Hf O O O Ca O O O O O O O O Ca O Nb O Nb Nb Nb O Nb O O Nb O", "tags": "0111010001010011100100100000110011000100101011101110101000011010111101111122111211212222112221121111121221112222222211111211121212211212222112221111111111111111111111111", "positions_angstrom": [[2.293, 9.936, 7.432], [7.799, 0.673, 10.287], [4.878, 7.567, 16.971], [7.777, 6.294, 15.493], [10.026, 10.475, 7.637], [4.768, 7.013, 10.637], [7.614, 9.796, 6.328], [3.198, 8.731, 6.838], [0.568, 2.601, 8.905], [4.23, 1.972, 12.86], [9.346, 1.275, 5.54], [3.893, 1.389, 11.452], [1.461, 1.271, 8.913], [9.196, 4.045, 5.672], [9.039, 3.988, 14.347], [6.145, 6.339, 10.017], [8.559, 8.863, 11.908], [6.15, 9.936, 8.484], [1.002, 10.329, 8.332], [9.899, 3.2, 13.248], [3.392, 6.002, 7.714], [3.493, 7.612, 7.991], [0.429, 2.223, 14.018], [0.441, 7.893, 6.038], [5.853, 1.203, 6.522], [0.282, 7.858, 7.679], [1.754, 5.787, 7.781], [6.083, 5.442, 6.98], [5.904, 4.964, 10.894], [5.104, 0.41, 10.814], [0.398, 6.431, 8.49], [9.341, 2.633, 6.461], [7.46, 7.197, 10.402], [3.687, 2.51, 10.253], [2.081, 8.043, 5.766], [0.166, 2.857, 7.363], [4.703, 9.292, 6.356], [3.074, 3.936, 9.896], [6.062, 10.117, 6.868], [10.09, 9.16, 5.456], [3.157, 4.92, 11.169], [6.029, 2.026, 8.983], [1.046, 7.931, 13.282], [9.2, 10.286, 6.232], [0.92, 9.421, 9.657], [1.513, 3.756, 9.483], [1.151, 10.186, 11.142], [9.614, 5.577, 7.894], [10.249, 0.5, 11.148], [4.532, 5.658, 11.595], [9.676, 2.513, 9.734], [6.267, 6.156, 8.423], [6.885, 7.058, 13.065], [4.55, 5.86, 6.513], [2.514, 0.461, 11.377], [10.116, 6.56, 5.526], [7.469, 5.895, 6.206], [5.995, 3.833, 6.983], [8.076, 2.392, 7.441], [6.23, 0.612, 9.713], [1.114, 7.094, 15.862], [9.087, 5.544, 6.317], [9.074, 1.579, 10.922], [3.85, 4.76, 8.684], [0.924, 8.943, 12.057], [1.214, 6.47, 12.609], [0.15, 4.16, 12.095], [0.111, 5.726, 11.692], [6.465, 2.39, 7.466], [8.811, 2.359, 12.281], [0.336, 6.319, 10.095], [8.026, 7.395, 12.006], [1.398, 4.242, 15.602], [10.016, 8.344, 19.034], [4.785, 0.23, 22.33], [8.277, 1.492, 23.909], [2.906, 4.986, 17.761], [2.966, 8.39, 19.099], [1.304, 5.71, 20.199], [6.523, 2.643, 24.338], [4.989, 1.803, 18.512], [6.671, 8.398, 19.02], [10.023, 4.078, 22.806], [0.625, 4.602, 18.589], [4.784, 5.48, 22.324], [10.03, 0.202, 24.283], [1.274, 0.236, 22.325], [4.779, 6.74, 23.906], [9.65, 8.585, 16.933], [10.075, 6.827, 20.47], [10.033, 7.893, 24.336], [8.28, 8.208, 22.523], [4.782, 8.207, 22.517], [6.531, 1.651, 20.402], [8.257, 4.394, 18.564], [4.778, 1.492, 23.909], [3.06, 1.632, 20.114], [4.743, 5.652, 20.179], [5.023, 4.244, 18.746], [8.301, 0.49, 20.277], [1.138, 2.075, 18.474], [1.275, 1.493, 23.908], [4.691, 6.973, 18.482], [1.274, 2.96, 22.516], [1.276, 6.743, 23.903], [6.58, 9.646, 20.71], [6.351, 4.186, 14.722], [3.291, 3.025, 18.502], [6.534, 0.202, 24.28], [4.777, 2.954, 22.514], [3.026, 5.45, 24.268], [10.03, 9.33, 22.809], [8.273, 5.486, 22.326], [3.026, 4.073, 22.804], [8.274, 2.959, 22.518], [1.269, 5.483, 22.323], [1.282, 7.115, 18.592], [2.972, 4.334, 20.533], [6.631, 4.282, 20.608], [8.287, 4.209, 16.192], [6.239, 8.378, 17.007], [3.027, 7.89, 24.334], [8.337, 1.945, 18.816], [4.799, 0.503, 20.21], [9.922, 4.231, 20.638], [6.528, 5.45, 24.282], [8.284, 9.663, 18.817], [6.527, 7.892, 24.339], [1.037, 2.269, 15.97], [6.533, 9.326, 22.812], [8.285, 0.235, 22.327], [1.335, 0.547, 20.179], [8.267, 5.718, 20.178], [6.526, 4.077, 22.808], [10.049, 9.618, 20.669], [10.025, 2.644, 24.336], [3.027, 0.201, 24.276], [8.279, 6.74, 23.91], [3.026, 2.642, 24.334], [4.119, 0.047, 15.087], [3.01, 2.417, 16.593], [1.279, 8.21, 22.512], [10.024, 5.452, 24.278], [3.03, 9.326, 22.809], [6.803, 3.048, 16.975], [10.115, 1.656, 20.438], [4.752, 9.493, 18.947], [8.927, 9.094, 9.891], [9.788, 2.904, 16.86], [2.964, 9.655, 20.719], [1.355, 0.214, 15.82], [3.051, 6.891, 20.449], [2.398, 8.441, 14.005], [1.319, 9.641, 18.744], [10.122, 8.016, 14.066], [3.44, 8.414, 16.916], [4.793, 2.275, 15.004], [9.13, 6.208, 12.065], [2.73, 9.57, 15.489], [4.613, 5.759, 13.171], [6.095, 5.938, 14.45], [1.359, 5.521, 16.9], [6.561, 3.003, 18.899], [4.848, 6.507, 15.765], [9.965, 3.019, 18.992], [6.444, 6.827, 20.374], [9.806, 5.615, 16.697], [9.598, 7.279, 15.748], [8.312, 7.153, 18.743]]}, "run_times": ["melt and quench of 2 cells with the learned potential PET-MAD, 64 runs (169 atoms): 3,051 to 6,367 s each on 4 vCPUs (AMD EPYC).", "r²SCAN relaxation, 128 runs (169 atoms): 98 to 828 s each on 16 vCPUs (AMD EPYC, Intel Xeon).", "HSE06 single point, 3 runs (169 atoms): 492 to 898 s each on 16 vCPUs (AMD EPYC, Intel Xeon)."]}